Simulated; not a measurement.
{"formula": "Y3Rh", "space_group": "Pnma", "property": "surface energy and work function", "of": {"face": "(1 0 0)", "termination": "2 Y, with Rh at 0.38 Å beneath it as cut"}, "method": {"name": "r²SCAN on a slab", "program": "dft", "known_error": "In our r²SCAN tests on four faces of Fe and Ni, work functions were 0.25 to 1.0 eV too low, and Fe's mean surface energy matched measurement; other magnets' are untested."}, "notes": ["The slab was started in the crystal's magnetic order, and no other was tried at the face.", "The surface stress is rough: in our test on one face of a metal, it went from 0.8 to 1.9 N/m with the mesh and the thickness.", "The cut breaks 19.7 Y–Y (3.59 to 3.70 Å) and 9.8 Y–Rh (2.74 to 2.88 Å) bonds per nm², for the two new faces together.", "The slab is bare and stoichiometric. A learned potential (PET-OMat) chose its cut and starting positions, from which r²SCAN relaxed it. A reconstruction may have been missed, and no other thickness was tried."], "caution": "Some of these results are doubtful; see the notes after them.", "values": {"surface_energy_J_per_m2": 1.2, "work_function_eV": 2.8, "tensile_surface_stress_averaged_over_directions_N_per_m": 1.5, "outer_atoms_move_out_from_slab_middle_A": {"Y": -0.28}}, "structure": {"cell": {"a": 7.149, "b": 9.6, "c": 6.356}, "sites": [["Y", "4c", 0.0392, 0.25, 0.1407], ["Y", "8d", 0.1726, 0.0652, 0.6749], ["Rh", "4c", 0.3807, 0.25, 0.9435]], "relaxed_in": "r²SCAN", "starting_structure": "a calculated one from the Materials Project", "slab": {"atoms": 32, "thickness_A": 14.3, "surface_cell": {"a": 6.36, "b": 9.6, "gamma": 90.0}}}, "ground_state": {"method": "r²SCAN", "program": "dft", "energy_above_hull_meV_per_atom": 0, "magnetic_order": "ferromagnetic"}, "notes_on_the_results": {"notes": ["Relaxing moves Rh atoms by up to 1.9 Å, so the values are of a face that has rearranged, and may no longer end as it was cut.", "The remaining notes are on the crystal's structure and ground state.", "DFT often gives a metal weak moments that the real one lacks, so this one's may not be real."]}, "run_times": {"this_property": ["The learned potential PET-OMat, first guess at the structure, which DFT may not use (16 atoms): 14 s on 4 vCPUs (AMD EPYC).", "The learned potential PET-OMat, screening and relaxations of candidate slabs, 3 runs (at most 96 atoms): from 50 s (1 face) to 4.1 min (14 faces) on 16 vCPUs (AMD EPYC), summing to 6.0 min.", "r²SCAN relaxation in a fixed cell, 3 runs (32 atoms, spin-polarised, cell with vacuum): from 3.2 min to 5.5 min (both of those: 24 k-points, 6 steps) on 16 vCPUs (AMD EPYC), summing to 12 min.", "r²SCAN single point, 6 runs (spin-polarised): from 56 s (16 atoms, 504 k-points) to 6.0 min (32 atoms, 54 k-points, cell with vacuum) on 16 vCPUs, summing to 18 min.", "Together these used 9.8 vCPU-hours.", "These runs were for 3 cuts of its faces together."]}}